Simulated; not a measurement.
{"title": "the dangling bond of (*Si)₂(*SiF)Si• taking F from COF₂, on Si(100)-(2×1), with one F on each dimer atom", "sort": "a dangling bond's halogenation", "process": "chemical etching, by neutral molecules or atoms in a vacuum, with no ions, light or solvent", "equation": "(*Si)₂(*SiF)Si• + COF₂(g) → (*Si)₂(*SiF)SiF + COF(g)", "notation": "A star marks an atom that is bound to the rest of the solid, a dot a dangling bond, and (g) one molecule or atom in the gas.", "surface": "Si(100)-(2×1), with one F on each dimer atom. On the reacting Si atom, F was taken off, which leaves a dangling bond.", "molecules": ["COF₂, carbonyl fluoride"], "series": [{"series": "A dangling bond takes a halogen from a molecule (the surface: Si(100)-(2×1), with one F on each dimer atom; the site: 1; the atom's end groups: none; the atom's bonds to the solid: 3)", "what_changes": "the etchant", "here": "COF₂"}, {"series": "A dangling bond takes a halogen from a molecule (the etchant: COF₂; the atom's end groups: none; the atom's bonds to the solid: 3)", "what_changes": "the surface and its site", "here": "Si(100)-(2×1), with one F on each dimer atom; site 1; (*Si)₂(*SiF)Si"}], "method": {"slab": "The slab was cut from the bulk crystal, with 7 atomic layers and an H-capped back. The lowest 2 layers and their H are held. For this record DFT relaxed all but the 32 held atoms of the slab's 79 (Si₅₆H₁₆F₇), in a periodic cell of 10.87 by 10.87 Å at 90° (1.18 nm²) that is 25 Å high.", "dft": "Plane-wave PAW DFT, with a cutoff of 570 eV (around which the plane waves fade out), a 2×2 mesh of k-points shifted from Γ by 0.5 and 0.5 of a step, Gaussian smearing of 0.01 eV and a dipole correction. Each gas is one molecule in a box, at the same cutoff. Structures were converged on r²SCAN+rVV10's own forces, to 0.03 eV/Å unless a doubt says otherwise, by our optimiser, in which a learned potential only chooses the next point. Each energy is then a single point with a search for lower electronic states, magnetic ones included. The values in HSE06-D3(BJ), rev-vdW-DF2 and RPBE are such single points on r²SCAN+rVV10's structures, and not those methods' own minima or saddles. RPBE has no dispersion term, so can put a state that dispersion binds, as it does a large adsorbed molecule, far too high.", "search": "Paths were searched with the potential PET-MAD (PET-MAD-S 1.6, learned from r²SCAN without spin), with D3(BJ) added. From 1 choice of reacting atoms it relaxed 112 poses with the bonds half made, tried to climb from 18 of them to saddles, and drove the bonds from 10 other starts, and found 16 paths, repeats included. 3 of the lowest paths were then tried in DFT. The record gives one that runs downhill from the gas if there is one, and otherwise the lowest, preferring those without side reactions. Each saddle has a negative curvature in DFT, and was followed down on both sides. A lower path, or another reaction altogether, may exist. Any barrier between the gas and the path's start wasn't searched for in DFT. Beside those counts, a second search from 40 new starts, with another learned potential, offered DFT no further path. The lowest product was also sought by a second search, from new starts.", "clusters": "A value “on a cluster” is the slab's in HSE06-D3(BJ), plus the named method's less HSE06-D3(BJ)'s on CH9F2OSi4, which is cut from each structure around the reacting atoms, with H on its 9 cut bonds. A gas is its own cluster. Those runs are the DFT code's, all-electron and scalar-relativistic, with the functionals in x2c-TZVPPall with added diffuse functions, and with no counterpoise correction. CCSD(T) is on restricted Hartree–Fock orbitals, with a frozen core and frozen natural orbitals, in x2c-TZVPPall, and MP2 adds the step to x2c-QZVPPall with diffuse functions, without extrapolating. Whatever the cluster leaves out, such as most of a molecule's binding by dispersion, stays the hybrid's. As a test of the cut, the change from r²SCAN+rVV10 to HSE06-D3(BJ) in the barrier differs by 0.05 eV between cluster and slab, or 4% of that value.", "zero_point_terms": "They are harmonic, from the vibrations of 8 atoms at and around the reacting bonds, with all the others held."}, "known_errors": ["For five abstractions of H from silanes and germane by H or Br atoms in the gas, whose measured activation energies are 0.03 to 0.22 eV, r²SCAN+rVV10 and HSE06-D3(BJ) gave no barrier, and CCSD(T) on r²SCAN+rVV10's paths was 67% too low, so all missed our mark.", "In a random 44 steps with a whole barrier, a harder search from another seed moved that by a mean 0.04 eV (3%), and lowered no highest saddle by over 0.05 eV, but in two it found only a barrier 0.3 or 0.5 eV (5 or 48%) higher. Of eight with a partial or stray path, it lowered one by 1.05 eV (75% of those barriers' mean). Of 11 with no barrier, it gave a saddle in one. ", "Energies are electronic ones, extrapolated to no smearing, with no zero-point, thermal or entropy terms and no spin–orbit coupling. They hold for this slab and coverage, and the slab's size wasn't varied for this case."], "doubts": ["Semilocal DFT spreads an unpaired electron too widely, which usually lowers a radical's barriers, and can remove them."], "reacting_bonds": {"mechanism_searched": "The reacting Si atom takes F from the molecule, whose rest leaves as a radical.", "site_and_mechanism": "directly", "bonds_to_form": ["Si49–F82"], "bonds_to_break": ["F82–C80"]}, "outcome": "One saddle was found on the path.", "values": [{"quantity": "barrier", "definition": "The energy of the saddle less that of the path's start.", "eV": {"r²SCAN+rVV10": 1.25, "CCSD(T) on a cluster": null, "HSE06-D3(BJ)": 1.54, "rev-vdW-DF2": 1.04, "RPBE": 1.11, "ωB97M-V on a cluster": 1.61}, "agreement": "The slab's 3 methods with dispersion span 0.50 eV, or 40% of r²SCAN+rVV10's value.", "zero_point_term_to_add_eV": {"r²SCAN+rVV10": -0.08}}, {"quantity": "saddle's energy from the gas", "definition": "The energy of the saddle less that of the reactants apart. It's negative where the saddle lies below the gas's level.", "eV": {"r²SCAN+rVV10": 0.82, "CCSD(T) on a cluster": null, "HSE06-D3(BJ)": 1.18, "rev-vdW-DF2": 0.7, "RPBE": 1.27, "ωB97M-V on a cluster": 1.26}, "agreement": "The slab's 3 methods with dispersion agree on the sign, and span 0.48 eV, or 59% of r²SCAN+rVV10's value. RPBE, without dispersion, has the same sign as r²SCAN+rVV10.", "zero_point_term_to_add_eV": {"r²SCAN+rVV10": -0.05}}, {"quantity": "reverse barrier", "definition": "The energy of the saddle less that of the path's end.", "eV": {"r²SCAN+rVV10": 1.6, "CCSD(T) on a cluster": null, "HSE06-D3(BJ)": 1.72, "rev-vdW-DF2": 1.35, "RPBE": 1.42, "ωB97M-V on a cluster": 1.98}, "agreement": "The slab's 3 methods with dispersion span 0.37 eV, or 23% of r²SCAN+rVV10's value.", "zero_point_term_to_add_eV": {"r²SCAN+rVV10": -0.01}}, {"quantity": "largest rise", "definition": "Each method's own largest rise from one state to a later one, between the reactants and the products, among the states that it calculated. In r²SCAN+rVV10 it's from the path's start to the saddle.", "eV": {"r²SCAN+rVV10": 1.25, "CCSD(T) on a cluster": null, "HSE06-D3(BJ)": 1.54, "rev-vdW-DF2": 1.04, "RPBE": 1.27, "ωB97M-V on a cluster": 1.61}, "agreement": "The slab's 3 methods with dispersion span 0.50 eV, or 40% of r²SCAN+rVV10's value.", "zero_point_term_to_add_eV": {"r²SCAN+rVV10": -0.08}}, {"quantity": "adsorption energy", "definition": "The energy of the path's start less that of the reactants apart. It's negative where the gas binds, before it reacts. Only places near the reacting sites were searched.", "eV": {"r²SCAN+rVV10": -0.43, "CCSD(T) on a cluster": -0.35, "HSE06-D3(BJ)": -0.36, "rev-vdW-DF2": -0.34, "RPBE": 0.15, "ωB97M-V on a cluster": -0.35}, "agreement": "The slab's 3 methods with dispersion agree on the sign, and span 0.09 eV, or 21% of r²SCAN+rVV10's value. RPBE, without dispersion, has the opposite sign to r²SCAN+rVV10.", "zero_point_term_to_add_eV": {"r²SCAN+rVV10": 0.03}}, {"quantity": "reaction energy", "definition": "The energy of the products apart less that of the reactants apart. It's negative where the step releases energy. The surface after was relaxed from this path's end, and may not be in its lowest form.", "eV": {"r²SCAN+rVV10": -0.41, "CCSD(T) on a cluster": -0.47, "HSE06-D3(BJ)": -0.25, "rev-vdW-DF2": -0.38, "RPBE": -0.36, "ωB97M-V on a cluster": -0.42}, "agreement": "The slab's 3 methods with dispersion agree on the sign, and span 0.16 eV, or 39% of r²SCAN+rVV10's value. RPBE, without dispersion, has the same sign as r²SCAN+rVV10.", "zero_point_term_to_add_eV": {"r²SCAN+rVV10": -0.08}}, {"quantity": "reaction energy before anything leaves", "definition": "The energy of the path's end less that of the reactants apart.", "eV": {"r²SCAN+rVV10": -0.79, "CCSD(T) on a cluster": -0.77, "HSE06-D3(BJ)": -0.54, "rev-vdW-DF2": -0.65, "RPBE": -0.16, "ωB97M-V on a cluster": -0.72}, "agreement": "The slab's 3 methods with dispersion agree on the sign, and span 0.25 eV, or 32% of r²SCAN+rVV10's value. RPBE, without dispersion, has the same sign as r²SCAN+rVV10.", "zero_point_term_to_add_eV": {"r²SCAN+rVV10": -0.05}}, {"quantity": "desorption energy of what leaves", "definition": "The energy of the products apart less that of the path's end. It includes the surface's relaxation afterwards, and no barrier to it was searched for.", "eV": {"r²SCAN+rVV10": 0.37, "CCSD(T) on a cluster": 0.3, "HSE06-D3(BJ)": 0.29, "rev-vdW-DF2": 0.28, "RPBE": -0.21, "ωB97M-V on a cluster": 0.3}, "agreement": "The slab's 3 methods with dispersion agree on the sign, and span 0.09 eV, or 24% of r²SCAN+rVV10's value. RPBE, without dispersion, has the opposite sign to r²SCAN+rVV10.", "zero_point_term_to_add_eV": {"r²SCAN+rVV10": -0.03}}], "rate_constants": {"about": "log₁₀ of rates in s⁻¹ over one saddle at one site, by harmonic transition-state theory. Each takes its method's energies, and r²SCAN+rVV10's quantum vibrations of the atoms that the zero-point terms cover, with those under 50 cm⁻¹ raised to that. The spread is that of the methods with dispersion. It isn't the whole error, since tunnelling, other paths, anharmonic motion and the other atoms' entropy are left out. None is given where a barrier is too low for the theory, or from a molecule that the method binds by under 3kT. They haven't been checked against measurements, and aren't rates of growth or etching.", "tables": [{"of": "From the gas over the saddle. It's for a free site and an ideal gas at 1 Torr, and holds while adsorbed molecules mostly desorb again. None is given where they would mostly fill the site.", "rates": [{"celsius": 25, "log10_per_second": {"r²SCAN+rVV10": -11.6, "HSE06-D3(BJ)": -17.7, "rev-vdW-DF2": -9.6, "RPBE": -19.2, "ωB97M-V on a cluster": -19.0}, "spread_in_decades": 9.4}, {"celsius": 250, "log10_per_second": {"r²SCAN+rVV10": -5.6, "HSE06-D3(BJ)": -9.0, "rev-vdW-DF2": -4.4, "RPBE": -9.9, "ωB97M-V on a cluster": -9.8}, "spread_in_decades": 5.4}, {"celsius": 600, "log10_per_second": {"r²SCAN+rVV10": -2.1, "HSE06-D3(BJ)": -4.2, "rev-vdW-DF2": -1.4, "RPBE": -4.7, "ωB97M-V on a cluster": -4.6}, "spread_in_decades": 3.2}]}, {"of": "From the path's start over the saddle. The molecule can desorb instead, so this doesn't rank gases by how readily they react.", "rates": [{"celsius": 25, "log10_per_second": {"r²SCAN+rVV10": -7.4, "HSE06-D3(BJ)": -12.3, "rev-vdW-DF2": -3.8, "RPBE": null, "ωB97M-V on a cluster": -13.5}, "spread_in_decades": 9.7}, {"celsius": 250, "log10_per_second": {"r²SCAN+rVV10": 1.3, "HSE06-D3(BJ)": -1.5, "rev-vdW-DF2": 3.3, "RPBE": null, "ωB97M-V on a cluster": -2.2}, "spread_in_decades": 5.5}, {"celsius": 600, "log10_per_second": {"r²SCAN+rVV10": 5.9, "HSE06-D3(BJ)": 4.3, "rev-vdW-DF2": 7.2, "RPBE": null, "ωB97M-V on a cluster": 3.9}, "spread_in_decades": 3.3}]}, {"of": "Backwards from the path's end over the saddle. The molecule can desorb instead, so this doesn't rank gases by how readily they react.", "rates": [{"celsius": 25, "log10_per_second": {"r²SCAN+rVV10": -14.8, "HSE06-D3(BJ)": -16.7, "rev-vdW-DF2": -10.4, "RPBE": null, "ωB97M-V on a cluster": -21.1}, "spread_in_decades": 10.7}, {"celsius": 250, "log10_per_second": {"r²SCAN+rVV10": -3.2, "HSE06-D3(BJ)": -4.2, "rev-vdW-DF2": -0.7, "RPBE": null, "ωB97M-V on a cluster": -6.8}, "spread_in_decades": 6.1}, {"celsius": 600, "log10_per_second": {"r²SCAN+rVV10": 3.0, "HSE06-D3(BJ)": 2.4, "rev-vdW-DF2": 4.5, "RPBE": null, "ωB97M-V on a cluster": 0.9}, "spread_in_decades": 3.6}]}]}, "notes": ["A separate search over sites and conformers found no product of this equation alone that lies more than 0.05 eV below this path's.", "CCSD(T) on a cluster gave no energy for the saddle. Its T₁ diagnostic of 0.039 is too large for one reference to be trusted.", "rev-vdW-DF2's values are less sure, since the program warned of the saddle (changed spin)."], "states": {"about": "All of these are r²SCAN+rVV10's, unless a key names another method. An atom's number is its place in the cell, and a bonded neighbour is any atom within about 1.3 times the sum of the covalent radii, which at a saddle can be a mere contact. Energies count from the surface before the step, with any arriving gas far away. An imaginary wavenumber is from DFT's curvature along a direction that the optimiser's model gave, so its size is a lower limit. Stiff vibrations are the harmonic ones above 1300 cm⁻¹, of the atoms around the reacting bonds alone. Bader's charges are left out where their basins were doubtful, and on a slab with covalent bonds between like atoms, where their signs can mislead. Löwdin's are on another scale, and are too positive by the electrons that their orbitals miss, as their mean shows. Atoms' moments are Hirshfeld's. A slab's gap and edges are those of the whole thin slab at its k-points, surface states and underside included, so they aren't the material's own. Those points omit Γ, so they can overstate even the slab's gap, and serve only to compare states. Where a molecule has no bound empty level, its LUMO is a state of its box. The dipole is the whole cell's, and is positive where its positive end is on top.", "in_order": [{"state": "the surface before the step", "is": "a minimum", "bonded_neighbours_Å": {"Si49": "Si41 2.34, Si48 2.34, Si52 2.40"}, "loewdin_charges_e": {"Si49": 0.04, "mean of all atoms": 0.04}, "moments_muB": {"cell": 1.0, "Si49": 0.6}, "gap_eV": {"r²SCAN+rVV10": 1.1, "HSE06-D3(BJ)": 1.44}, "band_edges_from_the_vacuum_eV": {"r²SCAN+rVV10": {"highest_filled": -6.46, "lowest_empty": -5.36}, "HSE06-D3(BJ)": {"highest_filled": -6.73, "lowest_empty": -5.3}}, "dipole_e_Å": -0.89}, {"state": "the arriving gas", "is": "a molecule of COF₂", "lengths_Å": {"F82–C80": 1.32}, "stiff_vibrations_per_cm": [1957], "bonded_neighbours_Å": {"C80": "O81 1.17, F83 1.32, F82 1.32", "F82": "C80 1.32"}, "loewdin_charges_e": {"C80": 1.0, "F82": -0.2, "mean of all atoms": 0.07}, "homo_lumo_gap_eV": {"r²SCAN+rVV10": 7.52, "HSE06-D3(BJ)": 9.08}}, {"state": "the path's start", "is": "a minimum", "energy_eV": -0.43, "lengths_Å": {"Si49–F82": 3.68, "F82–C80": 1.31}, "stiff_vibrations_per_cm": [1908], "bonded_neighbours_Å": {"Si49": "Si48 2.34, Si41 2.34, Si52 2.39", "C80": "O81 1.18, F83 1.30, F82 1.31", "F82": "C80 1.31"}, "loewdin_charges_e": {"Si49": 0.03, "C80": 1.01, "F82": -0.18, "mean of all atoms": 0.05}, "moments_muB": {"cell": 1.0, "Si49": 0.58}, "gap_eV": {"r²SCAN+rVV10": 1.09, "HSE06-D3(BJ)": 1.43}, "dipole_e_Å": -0.66}, {"state": "the saddle", "is": "a saddle", "energy_eV": 0.82, "lengths_Å": {"Si49–F82": 1.99, "F82–C80": 1.58}, "angles_deg": {"C80–F82–Si49": 130}, "imaginary_wavenumber_per_cm": 717, "stiff_vibrations_per_cm": [1884], "bonded_neighbours_Å": {"Si49": "F82 1.99, Si41 2.33, Si48 2.33, Si52 2.38", "C80": "O81 1.17, F83 1.30, F82 1.58", "F82": "C80 1.58, Si49 1.99"}, "loewdin_charges_e": {"Si49": 0.27, "C80": 0.84, "F82": -0.3, "mean of all atoms": 0.05}, "moments_muB": {"cell": 1.0, "Si49": 0.24, "C80": 0.24}, "gap_eV": {"r²SCAN+rVV10": 0.38, "HSE06-D3(BJ)": 0.6}, "dipole_e_Å": -0.7}, {"state": "the path's end", "is": "a minimum", "energy_eV": -0.79, "lengths_Å": {"Si49–F82": 1.61, "F82–C80": 3.06}, "stiff_vibrations_per_cm": [1866], "bonded_neighbours_Å": {"Si49": "F82 1.61, Si48 2.35, Si41 2.35, Si52 2.42", "C80": "O81 1.18, F83 1.31", "F82": "Si49 1.61"}, "loewdin_charges_e": {"Si49": 0.68, "C80": 0.66, "F82": -0.47, "mean of all atoms": 0.05}, "moments_muB": {"cell": 1.0, "C80": 0.63, "O81": 0.17, "F83": 0.16}, "gap_eV": {"r²SCAN+rVV10": 1.42, "HSE06-D3(BJ)": 1.88}, "dipole_e_Å": -0.8}, {"state": "the surface after the step", "is": "a minimum", "lengths_Å": {"Si49–F82": 1.6}, "bonded_neighbours_Å": {"Si49": "F82 1.60, Si41 2.35, Si48 2.35, Si52 2.42", "F82": "Si49 1.60"}, "loewdin_charges_e": {"Si49": 0.69, "F82": -0.46, "mean of all atoms": 0.04}, "gap_eV": {"r²SCAN+rVV10": 1.42, "HSE06-D3(BJ)": 1.88}, "band_edges_from_the_vacuum_eV": {"r²SCAN+rVV10": {"highest_filled": -6.74, "lowest_empty": -5.32}, "HSE06-D3(BJ)": {"highest_filled": -7.12, "lowest_empty": -5.24}}, "dipole_e_Å": -1.01}, {"state": "the leaving gas", "is": "a molecule of COF", "stiff_vibrations_per_cm": [1908], "bonded_neighbours_Å": {"C80": "O81 1.17, F83 1.33"}, "loewdin_charges_e": {"C80": 0.63, "mean of all atoms": 0.08}, "moments_muB": {"molecule": 1.0, "C80": 0.63, "O81": 0.19, "F83": 0.17}, "homo_lumo_gap_eV": {"r²SCAN+rVV10": 2.95, "HSE06-D3(BJ)": 4.02}}]}, "structures": {"about": "Positions in Å of the reacting groups and the atoms that hold them, with the vacuum along +z. The minima and saddles are r²SCAN+rVV10's. The slab is periodic in its plane, so two bonded atoms may be printed a cell apart.", "the path's start": "Si41 4.13 6.74 13.72; Si48 1.42 4.02 13.73; Si49 3.25 4.91 14.88; Si52 4.94 3.22 14.92; C80 0.20 5.64 17.26; O81 0.02 5.45 16.11; F82 1.31 6.07 17.79; F83 -0.67 5.43 18.21", "the saddle": "Si41 4.13 6.76 13.72; Si48 1.41 4.00 13.70; Si49 3.25 4.90 14.81; Si52 4.93 3.22 14.91; C80 0.99 5.45 17.07; O81 0.11 5.52 16.29; F82 2.47 5.53 16.54; F83 1.09 4.79 18.18", "the path's end": "Si41 4.13 6.74 13.72; Si48 1.41 4.02 13.75; Si49 3.24 4.93 14.93; Si52 4.94 3.21 14.92; C80 -0.03 5.51 17.31; O81 0.02 5.40 16.14; F82 2.91 5.31 16.46; F83 0.47 4.70 18.21"}, "run_times": ["r²SCAN+rVV10 relaxation, with the learned potential PET-MAD choosing the steps, 9 runs (79 to 83 atoms): 40 to 319 s each on 16 vCPUs (AMD EPYC, Intel Xeon).", "r²SCAN+rVV10 single point, with a search for lower electronic states, 12 runs (79 to 83 atoms): 72 to 226 s each on 16 vCPUs (AMD EPYC, AMD EPYC 9755, Intel Xeon).", "search for the step's paths with the learned potential PET-MAD and D3(BJ) (83 atoms): 1,410 s on 16 vCPUs (AMD EPYC).", "starts for a second search with the learned potential PET-MAD and D3(BJ) (83 atoms): 168 s on 8 vCPUs (Intel Xeon).", "searches for saddles and their ends with a learned potential, and not DFT (83 atoms): 62 s on one shared H100.", "r²SCAN+rVV10 relaxation of a molecule in the DFT code, with the learned potential PET-MAD choosing the steps, 2 runs (3 to 4 atoms): 18 to 51 s each on 8 vCPUs (AMD EPYC).", "r²SCAN+rVV10 single point of a molecule in the DFT code, with a search for lower electronic states, 2 runs (3 to 4 atoms): 19 to 29 s each on 8 vCPUs (AMD EPYC).", "r²SCAN+rVV10 search for saddles and their ends in the DFT code, with the learned potential PET-MAD choosing the steps (83 atoms): 1,576 s on 16 vCPUs (AMD EPYC).", "search for the lowest product with the learned potential PET-MAD and D3(BJ) (83 atoms): 79 s on 16 vCPUs (AMD EPYC).", "first guesses at the step's saddles with the learned potential PET-MAD and D3(BJ) (83 atoms): 188 s on 16 vCPUs (Intel Xeon).", "relaxations with a learned potential, and not DFT (80 atoms): 8 s on one shared H100.", "checks of the proposed structures with the learned potential PET-MAD and D3(BJ) (83 atoms): 30 s on 8 vCPUs (AMD EPYC).", "rev-vdW-DF2 single point of a molecule in the DFT code, with a search for lower electronic states, 2 runs (3 to 4 atoms): 10 to 38 s each on 8 vCPUs (AMD EPYC, Intel Xeon).", "RPBE single point of a molecule in the DFT code, with a search for lower electronic states, 2 runs (3 to 4 atoms): 6 to 20 s each on 8 vCPUs (AMD EPYC, Intel Xeon).", "HSE06-D3(BJ) single point of a molecule in the DFT code, with a search for lower electronic states, 2 runs (3 to 4 atoms): 17 to 19 s each on 8 vCPUs (AMD EPYC, Intel Xeon).", "rev-vdW-DF2 single point, with a search for lower electronic states (79 atoms): 63 s on 16 vCPUs (AMD EPYC).", "RPBE single point, with a search for lower electronic states (79 atoms): 101 s on 16 vCPUs (Intel Xeon).", "HSE06-D3(BJ) single point, with a search for lower electronic states (79 atoms): 518 s on 16 vCPUs (Intel Xeon).", "rev-vdW-DF2 single points on 4 structures in the DFT code, with a search for lower electronic states (83 atoms): 380 s on 16 vCPUs (AMD EPYC).", "RPBE single points on 4 structures in the DFT code, with a search for lower electronic states (83 atoms): 522 s on 16 vCPUs (AMD EPYC 9755).", "HSE06-D3(BJ) single points on 4 structures in the DFT code, with a search for lower electronic states (83 atoms): 2,755 s on 16 vCPUs (AMD EPYC).", "r²SCAN+rVV10 force constants by finite differences in the DFT code, 5 runs (79 to 83 atoms): 396 to 1,199 s each on 16 vCPUs (AMD EPYC, Intel Xeon).", "r²SCAN+rVV10 force constants by finite differences in the DFT code, 2 runs (3 to 4 atoms): 56 to 154 s each on 8 vCPUs (AMD EPYC, Intel Xeon).", "single points of a molecule or a capped cluster in HSE06-D3(BJ), ωB97M-V, r²SCAN+rVV10, in a triple-zeta basis, in the DFT code, 7 runs (3 to 17 atoms): 3 to 36 s each on 8 vCPUs (AMD EPYC, AMD EPYC 9755, Intel Xeon).", "CCSD(T) of a molecule or a capped cluster in a triple-zeta basis, with MP2 in a quadruple-zeta one, in the DFT code, 4 runs (3 to 14 atoms): 9 to 318 s each on 8 vCPUs (AMD EPYC, AMD EPYC 9755, Intel Xeon).", "CCSD(T) of a molecule or a capped cluster in a triple-zeta basis, with MP2 in a quadruple-zeta one, in the DFT code, 3 runs (17 atoms): 160 to 188 s each on 16 vCPUs (AMD EPYC, Intel Xeon 6975P-C)."]}